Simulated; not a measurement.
{"material": "amorphous SiO₂/largely crystalline HfO₂ with an oxide layer of 50% Ca and 50% Zr", "family": "dipole layers between amorphous silica and largely crystalline hafnia", "design": {"dopant": "Zr", "codopant": "Ca", "share": 50}, "added_cations_1e14_per_cm2": {"Ca": 3.63, "Zr": 3.63}, "method": "Learned potentials made this structure. NEP89 quenched the two films, and PET-MAD relaxed them, and then, with every mass set to 25 u, melted the middle of the stack at 5000 K, held it at 3200 K for 4.5 ps, cooled it to 1400 K in 9 ps and then to 100 K, and relaxed it. r²SCAN at 500 eV (PAW, Γ point, dipole correction) then relaxed it for up to 12 steps, towards 0.12 eV/Å. Atoms tagged 0 stayed where the potentials put them, and those tagged 2 moved as one body. The undoped stacks' and crystalline oxides' values were calculated beforehand in the DFT code, with the same PAW files. A threshold shift is the vacuum step of a blank, which is the same stack with a layer of HfO₂, less this stack's.", "check_against_measurements": "This method missed its check: for six elements, differences between mean shifts were 0.32 V off, where 0.25 was allowed and predicting no change gives 0.44. That supports a large change's direction, and not its size. The other quantities are unchecked. No measured shift was compared for Ca. No measured shift was compared for Zr.", "limits": "There is no silicon channel, gate metal or fixed charge, and the layer was put at the interface by hand. The potentials have no explicit long-range electrostatics. PET-MAD's energies favour large dipoles more than r²SCAN's do, so it probably exaggerates differences between layers. The slab's free faces can set its gap. The melt's height is fixed by an assumed volume for each oxide, which the added thickness mostly repeats.", "note": "This is one small glass. Its step scatters from glass to glass by 0.6 to 1.2 V, depending on the layer, so only the mean of many is a prediction. A state's shares are as the DFT code divides it among the atoms, and another division would give other shares.", "zero_of_the_shifts": "The blank only adds HfO₂ to HfO₂, which should shift nothing, yet its vacuum step lies 0.26 ± 0.05 V from that of the stack with no layer, for an unknown cause. So the zero of these shifts is unsure by about that much, and those from the blank were mostly more negative than the measured ones.", "threshold_shift_of_all_cells_V": {"mean": -0.482, "standard_error": 0.075, "cells": 127, "mean_from_the_stack_with_no_layer": -0.213}, "r2SCAN": {"vacuum_step_hafnia_less_silica_eV": -0.837, "slab_gap_eV": 4.476, "highest_filled_state_shares": {"O": 0.95, "Si": 0.0, "Hf": 0.05, "Ca": 0.0, "Zr": 0.0}, "lowest_empty_state_shares": {"O": 0.44, "Si": 0.05, "Hf": 0.07, "Ca": 0.03, "Zr": 0.42}, "threshold_shift_V": -1.162, "largest_force_left_eV_per_angstrom": 0.1, "dopants": {"Ca": {"effective_coordination_number": 4.49, "oxygen_bond_angstrom": 2.273, "share_of_its_oxygens_on_Si": 0.36, "share_of_its_oxygens_on_Hf": 0.5}, "Zr": {"effective_coordination_number": 4.75, "oxygen_bond_angstrom": 2.054, "share_of_its_oxygens_on_Si": 0.33, "share_of_its_oxygens_on_Hf": 0.62}}, "Si_O_Si_bridges": 43, "oxygens_on_one_Si": 10, "O_O_bonds": 0}, "HSE06_on_that_structure": {"vacuum_step_hafnia_less_silica_eV": -0.898, "slab_gap_eV": 5.57}, "structure_from_the_learned_potentials": {"cell_angstrom": [10.5, 10.5, 29.0], "elements": "O O O O Si O O Si O O O Si O O Si O O Si O O O O O O O O O O Si O Si O Si O O Si O Si O O O O Si O Si O O Si O O Si Si Si O O Si O O O O O Si Si O Si Si O Si Si Si O O O O O O O O O O O Hf Hf O Hf Hf O O O O O O O O O O O O O Hf O Hf O Hf O O O Hf O O O O Hf O O O O O Hf O Hf O Hf Hf Hf Hf Hf Hf Hf Hf O O O Hf Hf O O Hf O O O Hf O Hf O O O O O Ca O Ca O O Ca Ca Zr Zr O O Zr O Zr O", "tags": "10111101010011110011001101001001100010001001010101010111000000010100100111211111222121211122212122222212121112221111221211211111212212222222111211111111111111111111", "positions_angstrom": [[0.963, 1.876, 9.931], [8.316, 8.392, 5.522], [2.228, 5.343, 18.024], [1.914, 9.643, 12.142], [0.426, 2.97, 10.934], [8.498, 4.611, 12.56], [6.318, 6.711, 5.344], [3.281, 2.506, 11.711], [1.421, 1.264, 5.597], [5.798, 2.28, 9.584], [6.534, 1.057, 6.022], [5.37, 5.598, 6.035], [5.426, 10.269, 10.712], [3.741, 5.64, 10.063], [8.41, 8.517, 11.65], [9.974, 2.44, 12.122], [9.181, 1.003, 5.664], [1.27, 0.757, 8.894], [8.045, 9.118, 13.131], [6.646, 4.755, 10.731], [0.269, 9.429, 5.798], [5.67, 9.144, 5.83], [7.546, 7.05, 11.941], [3.395, 7.647, 8.858], [2.613, 5.385, 7.638], [6.335, 7.771, 15.245], [7.86, 4.992, 8.2], [8.038, 2.604, 7.38], [3.315, 5.357, 15.211], [3.978, 0.631, 5.798], [2.709, 4.539, 6.254], [8.938, 6.065, 10.21], [3.177, 7.2, 10.416], [3.137, 3.019, 6.551], [5.168, 0.045, 8.096], [8.206, 8.943, 8.422], [1.125, 9.822, 9.68], [0.126, 0.5, 6.181], [1.202, 4.577, 5.662], [2.591, 0.856, 7.967], [1.906, 3.401, 11.553], [9.595, 8.329, 7.844], [6.825, 8.054, 6.105], [4.752, 9.387, 13.633], [2.78, 1.459, 6.466], [3.555, 1.332, 10.512], [8.992, 4.563, 5.86], [7.916, 5.571, 11.371], [10.44, 6.802, 5.87], [4.648, 3.385, 11.678], [10.389, 5.257, 6.342], [1.004, 8.902, 11.039], [3.793, 6.082, 8.479], [10.024, 8.564, 11.597], [9.858, 3.806, 10.03], [6.071, 3.222, 10.914], [3.939, 5.173, 5.366], [8.042, 10.459, 7.857], [7.034, 8.044, 7.734], [0.086, 0.824, 7.793], [4.993, 6.322, 7.436], [9.786, 8.22, 6.228], [7.77, 4.099, 6.85], [8.045, 8.931, 10.076], [9.235, 4.966, 9.069], [5.023, 0.818, 9.583], [6.305, 4.276, 6.192], [5.329, 0.082, 6.473], [8.508, 2.935, 12.652], [7.97, 1.132, 6.745], [10.423, 5.112, 7.977], [1.615, 7.401, 10.767], [4.658, 3.657, 20.001], [2.225, 1.984, 17.782], [5.762, 7.136, 23.602], [9.909, 7.132, 19.993], [2.28, 8.873, 17.973], [0.844, 1.93, 15.086], [9.908, 0.201, 19.958], [8.669, 0.06, 16.066], [8.525, 1.885, 21.84], [1.805, 8.882, 23.229], [4.391, 0.133, 22.129], [7.553, 1.923, 17.993], [9.638, 3.635, 22.129], [6.108, 5.407, 19.565], [5.803, 5.379, 21.646], [3.538, 3.816, 16.028], [3.441, 0.383, 16.072], [9.917, 3.591, 19.908], [8.204, 7.131, 23.655], [2.952, 0.132, 23.653], [3.276, 5.383, 21.841], [3.555, 6.711, 16.184], [0.511, 7.134, 23.601], [1.952, 3.579, 19.768], [5.762, 3.632, 23.604], [0.554, 8.881, 21.644], [2.952, 3.632, 23.657], [1.804, 5.382, 23.228], [8.203, 0.132, 23.653], [7.057, 8.881, 23.23], [7.179, 3.674, 19.763], [1.805, 1.88, 23.229], [10.026, 5.477, 18.041], [0.553, 5.383, 21.642], [1.947, 0.208, 19.672], [0.861, 8.907, 19.528], [4.826, 5.328, 18.023], [3.275, 1.884, 21.84], [8.527, 8.882, 21.84], [8.524, 5.384, 21.839], [8.736, 7.193, 18.27], [4.726, 1.923, 18.075], [9.068, 3.748, 16.259], [1.923, 7.128, 19.788], [8.203, 3.634, 23.656], [5.803, 1.874, 21.647], [9.489, 1.902, 15.696], [0.552, 1.874, 21.645], [3.441, 3.64, 18.314], [7.18, 0.083, 19.697], [7.055, 1.881, 23.231], [6.049, 8.88, 19.466], [3.422, 0.201, 18.238], [0.845, 5.372, 19.561], [0.806, 1.892, 19.45], [8.645, 3.69, 18.279], [4.39, 3.634, 22.133], [6.099, 1.895, 19.52], [2.952, 7.132, 23.654], [5.803, 8.88, 21.646], [4.656, 0.103, 19.945], [9.641, 0.133, 22.127], [7.055, 5.382, 23.231], [3.275, 8.882, 21.839], [0.512, 3.634, 23.598], [4.39, 7.134, 22.13], [5.763, 0.134, 23.602], [0.511, 0.133, 23.601], [10.022, 1.773, 17.829], [8.646, 0.084, 18.274], [4.67, 7.143, 19.947], [9.641, 7.133, 22.127], [4.748, 8.921, 17.917], [7.486, 5.42, 17.902], [4.648, 5.474, 14.28], [4.08, 7.934, 11.507], [7.237, 2.464, 11.748], [5.494, 7.249, 13.117], [7.469, 8.859, 17.772], [6.078, 5.664, 16.104], [1.835, 5.265, 14.665], [8.367, 2.328, 14.103], [10.492, 5.48, 15.8], [4.285, 8.827, 15.682], [3.36, 7.099, 18.297], [2.76, 2.001, 15.267], [7.214, 7.179, 19.696], [9.968, 8.906, 18.11], [3.9, 9.986, 12.079], [9.034, 7.274, 16.012], [8.02, 8.749, 15.236], [3.272, 1.672, 13.138]]}, "structure_after_r2SCAN": {"cell_angstrom": [10.5, 10.5, 29.0], "elements": "O O O O Si O O Si O O O Si O O Si O O Si O O O O O O O O O O Si O Si O Si O O Si O Si O O O O Si O Si O O Si O O Si Si Si O O Si O O O O O Si Si O Si Si O Si Si Si O O O O O O O O O O O Hf Hf O Hf Hf O O O O O O O O O O O O O Hf O Hf O Hf O O O Hf O O O O Hf O O O O O Hf O Hf O Hf Hf Hf Hf Hf Hf Hf Hf O O O Hf Hf O O Hf O O O Hf O Hf O O O O O Ca O Ca O O Ca Ca Zr Zr O O Zr O Zr O", "tags": "10111101010011110011001101001001100010001001010101010111000000010100100111211111222121211122212122222212121112221111221211211111212212222222111211111111111111111111", "positions_angstrom": [[0.857, 1.742, 10.041], [8.316, 8.392, 5.522], [2.454, 5.666, 17.713], [1.955, 9.772, 12.096], [0.433, 3.005, 10.898], [8.489, 4.745, 12.52], [6.318, 6.711, 5.344], [3.327, 2.67, 11.518], [1.421, 1.264, 5.597], [5.839, 2.446, 9.413], [6.534, 1.057, 6.022], [5.37, 5.598, 6.035], [5.535, 10.529, 10.69], [3.814, 5.735, 10.08], [8.48, 8.654, 11.603], [10.021, 2.627, 12.174], [9.181, 1.003, 5.664], [1.27, 0.757, 8.894], [8.049, 9.354, 12.991], [6.682, 4.924, 10.643], [0.269, 9.429, 5.798], [5.67, 9.144, 5.83], [7.659, 7.18, 11.906], [3.337, 7.65, 8.778], [2.613, 5.385, 7.638], [6.413, 8.024, 15.067], [7.86, 4.992, 8.2], [8.038, 2.604, 7.38], [3.479, 5.64, 14.88], [3.978, 0.631, 5.798], [2.709, 4.539, 6.254], [9.022, 6.112, 10.174], [3.237, 7.307, 10.372], [3.137, 3.019, 6.551], [5.168, 0.045, 8.096], [8.206, 8.943, 8.422], [1.209, 9.783, 9.612], [0.126, 0.5, 6.181], [1.202, 4.577, 5.662], [2.591, 0.856, 7.967], [1.941, 3.535, 11.316], [9.595, 8.329, 7.844], [6.825, 8.054, 6.105], [4.881, 9.686, 13.446], [2.78, 1.459, 6.466], [3.589, 1.5, 10.313], [8.992, 4.563, 5.86], [7.952, 5.7, 11.319], [10.44, 6.802, 5.87], [4.703, 3.522, 11.508], [10.389, 5.257, 6.342], [1.077, 8.955, 11.027], [3.793, 6.082, 8.479], [10.084, 8.645, 11.562], [9.826, 3.765, 9.976], [6.127, 3.376, 10.755], [3.939, 5.173, 5.366], [8.042, 10.459, 7.857], [7.034, 8.044, 7.734], [0.086, 0.824, 7.793], [4.993, 6.322, 7.436], [9.786, 8.22, 6.228], [7.77, 4.099, 6.85], [8.071, 8.997, 10.047], [9.235, 4.966, 9.069], [5.078, 0.972, 9.497], [6.305, 4.276, 6.192], [5.329, 0.082, 6.473], [8.493, 3.075, 12.565], [7.97, 1.132, 6.745], [10.423, 5.112, 7.977], [1.696, 7.45, 10.831], [4.917, 4.013, 19.637], [2.43, 2.347, 17.378], [6.02, 7.487, 23.24], [10.162, 7.459, 19.629], [2.494, 9.193, 17.606], [0.977, 2.222, 14.787], [10.16, 0.548, 19.6], [8.908, 0.355, 15.795], [8.782, 2.236, 21.478], [2.062, 9.233, 22.866], [4.648, 0.484, 21.767], [7.771, 2.265, 17.625], [9.896, 3.986, 21.767], [6.34, 5.749, 19.207], [6.06, 5.73, 21.284], [3.742, 4.144, 15.73], [3.622, 0.672, 15.781], [10.166, 3.945, 19.547], [8.461, 7.482, 23.293], [3.21, 0.483, 23.291], [3.533, 5.734, 21.479], [3.622, 7.002, 15.841], [0.769, 7.486, 23.238], [2.201, 3.895, 19.428], [6.02, 3.983, 23.242], [0.812, 9.232, 21.282], [3.21, 3.983, 23.294], [2.061, 5.733, 22.866], [8.461, 0.483, 23.291], [7.314, 9.232, 22.868], [7.427, 4.014, 19.408], [2.062, 2.231, 22.867], [10.255, 5.811, 17.672], [0.81, 5.734, 21.28], [2.183, 0.557, 19.3], [1.099, 9.24, 19.164], [5.05, 5.674, 17.658], [3.533, 2.235, 21.478], [8.784, 9.233, 21.478], [8.781, 5.734, 21.476], [8.962, 7.506, 17.933], [4.939, 2.259, 17.728], [9.254, 4.096, 15.899], [2.165, 7.469, 19.448], [8.461, 3.985, 23.294], [6.06, 2.225, 21.285], [9.636, 2.21, 15.413], [0.81, 2.225, 21.282], [3.677, 3.987, 17.977], [7.415, 0.418, 19.338], [7.313, 2.232, 22.869], [6.277, 9.217, 19.114], [3.662, 0.524, 17.902], [1.072, 5.706, 19.207], [1.039, 2.237, 19.099], [8.876, 4.038, 17.932], [4.647, 3.985, 21.771], [6.337, 2.236, 19.157], [3.21, 7.483, 23.292], [6.061, 9.231, 21.284], [4.906, 0.452, 19.591], [9.898, 0.484, 21.765], [7.313, 5.733, 22.869], [3.533, 9.234, 21.477], [0.77, 3.985, 23.236], [4.648, 7.485, 21.768], [6.02, 0.485, 23.24], [0.769, 0.484, 23.238], [10.228, 2.127, 17.493], [8.885, 0.417, 17.943], [4.916, 7.478, 19.589], [9.898, 7.484, 21.765], [4.954, 9.262, 17.591], [7.708, 5.755, 17.566], [4.819, 5.767, 13.966], [4.164, 8.187, 11.326], [7.314, 2.61, 11.547], [5.626, 7.59, 12.922], [7.676, 9.187, 17.4], [6.318, 5.862, 15.738], [2.017, 5.473, 14.293], [8.237, 2.468, 13.994], [10.658, 5.815, 15.396], [4.326, 9.094, 15.42], [3.576, 7.412, 17.963], [2.875, 2.314, 15.098], [7.456, 7.527, 19.351], [10.183, 9.23, 17.77], [3.928, 10.239, 11.959], [9.178, 7.56, 15.705], [8.081, 9.05, 15.108], [3.324, 1.832, 12.922]]}, "run_times": ["melt and quench of 2 cells with the learned potential PET-MAD, 64 runs (164 atoms): 1,963 to 5,732 s each on 4 vCPUs (AMD EPYC, Intel Xeon).", "r²SCAN relaxation, 127 runs (164 atoms): 104 to 916 s each on 16 vCPUs (AMD EPYC, Intel Xeon).", "HSE06 single point, 4 runs (164 atoms): 477 to 692 s each on 16 vCPUs (AMD EPYC, Intel Xeon)."]}